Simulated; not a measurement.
{"material": "Fm-3m PaAs(100) on Cmcm ZrSi(010)", "family": "joints between two conductors", "design": {"substrate": "ZrSi", "film": "PaAs", "fit": 1}, "method": "One abrupt interface between two stoichiometric slabs in vacuum, at 0 K, with the film strained to the substrate. Indices are on the axes of each space group's standard setting. Each crystal was relaxed beforehand in r²SCAN+rVV10 in VASP. The learned potential PET-MAD ranked its faces and endings, and with D3 chose the arrangement, and but for magnetic metals and some other magnets set the film's thinning and inner displacements and each slab's far face, which DFT holds as they are. r²SCAN+rVV10 in our DFT code (PAW, 480 eV, dipole correction) relaxed up to 6 Å on each side of the interface, and the same atoms of each slab alone, for up to three pairs of endings. The values are those of the pair with the highest work of separation less the cost of its two cuts, which is the potential's less what the bare slabs gain in DFT.", "check_against_measurements": {"summary": "The works were compared with published values for 30 pairs. The 6 pairs of solid elements, whose values rest on estimated surface energies, were 0.27 J/m² off (root mean square), but the 24 of a metal on a carbide, nitride or boride, mostly measured as liquid drops and then raised by 28% (the median by which the solid metals' calculated surface energies exceed their liquids' measured surface tensions), were 1.3 J/m² too high on average, and their differences hardly beat predicting none (1.15 against 1.26 J/m²). The work functions of 41 faces, nearly all of elements, were 0.31 eV off, and 0.11 eV too low on average. Works between other compounds, and the distance, are unchecked. About a fifth of the library was added after this comparison: most of its magnets, ordered alloys and semimetals, every crystal of over 24 atoms, and those with Pr, Nd or a noble gas.", "properties": {"work of separation": {"bar": "missed, with an error in a change of 1.18 J/m², against a bar of 0.45 and 1.44 for predicting no change", "least_change_taken_as_resolved": "1.45 J/m²"}, "contact potential": {"bar": "missed, with an error in a change of 0.41 eV, against a bar of 0.30 and 0.82 for predicting no change", "least_change_taken_as_resolved": "0.45 eV"}}}, "warnings": ["Nothing tests how far the two crystals would react in time, or whether this interface could be grown. Other faces, endings or oxygen contents can give very different values."], "substrate": {"formula": "ZrSi", "space_group": "Cmcm", "lattice_lengths_A": [3.763, 9.933, 3.751], "face": "(010)", "cells_in_the_ending": 1, "outer_planes_before_relaxing": "Si, Zr at 0.7 Å, Zr at 2.7 Å", "on_the_relaxed_bare_face": "each element's outermost atom lies at a depth of 0.0 Å for Si and 0.5 Å for Zr", "bare_work_function_eV": 4.54}, "film": {"formula": "PaAs", "space_group": "Fm-3m", "lattice_lengths_A": [5.767, 5.767, 5.767], "face": "(100)", "cells_in_the_ending": 1, "outer_planes_before_relaxing": "PaAs, PaAs at 2.9 Å", "on_the_relaxed_bare_face": "each element's outermost atom lies at a depth of 0.0 Å for As and 0.3 Å for Pa", "note": "The lattice lengths are the unstrained crystal's, and the bare levels the strained film's.", "bare_work_function_eV": 3.29}, "fit": "4 cells of PaAs(100) on 5 of ZrSi(010), with [01-1] along [10-2], in 70.6 Å² and 92 atoms; the film is strained by +3.2% and +2.8% in the plane and −0.8% along its normal", "values": {"work_of_separation_J_per_m2": 2.14, "shortest_distance_across_A": 2.67, "contact_potential_eV": -1.25}, "standard_errors": {}, "definitions": {"work_of_separation_J_per_m2": "The energy to part the interface into two relaxed slabs, with the film still strained.", "shortest_distance_across_A": "The shortest distance between an atom of the substrate and one of the film.", "contact_potential_eV": "The film's work function less the substrate's, on the bare faces that join."}, "search": ["the learned potential PET-MAD, with D3's dispersion, relaxed 32 placings, and has a work of separation of 2.14 J/m² for this one", "ZrSi ends, before relaxing and in one cell of its face, in Si, Zr at 0.7 Å, Zr at 2.7 Å", "PaAs ends, before relaxing and in one cell of its face, in PaAs, PaAs at 2.9 Å"], "other_endings": [], "bonding": "shortest distance across 2.67 Å (As–Si, the film's atom first); contacts within 1.17 times their covalent radii and 0.7 Å of both atoms' shortest: As–Si 5.7 per nm² at 2.67 Å, Pa–Si 12.8 per nm² at 2.70–3.27 Å, Pa–Zr 7.1 per nm² at 2.88–3.50 Å, As–Zr 5.7 per nm² at 3.06–3.07 Å", "structure": {"cell_A": [[-7.501, 3.763, 0.0], [-3.751, -7.526, 0.0], [0.0, 0.0, 38.4]], "symbols": "Si Zr Zr Si Si Zr Zr Si Si Zr Zr Si Si Zr Zr Si Si Zr Zr Si Si Zr Zr Si Si Zr Zr Si Si Zr Zr Si Si Zr Zr Si Si Zr Zr Si Si Zr Zr Si Si Zr Zr Si Si Zr Zr Si Si Zr Zr Si Si Zr Zr Si Pa As Pa As Pa As Pa As Pa As Pa As Pa As Pa As Pa As Pa As Pa As Pa As Pa As Pa As Pa As Pa As", "substrate_atoms": 60, "positions_from_the_learned_potential_A": [[-6.57, -3.76, 7.13], [-4.69, -1.88, 7.64], [-6.56, -3.76, 9.83], [-4.69, -1.88, 10.43], [-6.56, -1.88, 11.99], [-4.69, -3.76, 12.66], [-6.56, -1.88, 14.74], [-4.69, -3.76, 15.41], [-6.56, -3.77, 16.98], [-4.69, -1.89, 17.61], [-6.58, -3.76, 19.81], [-4.61, -1.85, 20.39], [-6.57, -0.0, 7.13], [-4.69, 1.88, 7.64], [-6.56, -0.0, 9.83], [-4.69, 1.88, 10.43], [-6.56, 1.88, 11.99], [-4.69, 0.0, 12.66], [-6.56, 1.88, 14.74], [-4.69, 0.0, 15.41], [-6.56, 0.01, 16.98], [-4.69, 1.88, 17.61], [-6.56, -0.01, 19.81], [-4.67, 1.81, 20.39], [-2.81, -3.76, 7.13], [-0.94, -1.88, 7.64], [-2.81, -3.76, 9.83], [-0.94, -1.88, 10.43], [-2.81, -1.88, 11.99], [-8.44, 0.0, 12.66], [-2.81, -1.88, 14.74], [-8.44, 0.0, 15.41], [-2.82, -3.75, 16.98], [-8.43, 1.88, 17.61], [-2.79, -3.75, 19.82], [-0.96, -1.8, 20.38], [-2.81, -0.0, 7.13], [-4.69, -5.65, 7.64], [-2.81, -0.0, 9.83], [-4.69, -5.64, 10.43], [-6.56, -5.64, 11.99], [-0.94, 0.0, 12.66], [-6.56, -5.64, 14.74], [-0.94, 0.0, 15.41], [-2.81, 0.0, 16.9], [-4.69, -5.64, 17.61], [-2.81, 0.01, 19.53], [-4.77, -5.66, 20.38], [-10.32, -3.76, 7.13], [-8.44, -1.88, 7.64], [-10.31, -3.76, 9.83], [-8.44, -1.88, 10.43], [-2.81, -5.64, 11.99], [-8.44, -3.76, 12.66], [-2.81, -5.64, 14.74], [-8.44, -3.76, 15.41], [-10.32, -3.77, 16.98], [-8.44, -1.88, 17.5], [-10.32, -3.74, 19.82], [-8.44, -1.88, 20.06], [-7.48, -4.68, 30.95], [-2.8, 0.02, 31.27], [-2.78, 0.05, 28.31], [-7.47, -4.65, 28.23], [-7.47, -4.69, 25.38], [-2.79, 0.03, 25.36], [-2.79, 0.01, 22.44], [-7.43, -4.6, 22.52], [-3.73, -6.56, 30.95], [-6.55, 1.9, 31.27], [-6.53, 1.93, 28.31], [-3.72, -6.53, 28.23], [-3.74, -6.55, 25.37], [-6.54, 1.92, 25.52], [-6.55, 1.89, 22.71], [-3.65, -6.64, 22.52], [-5.6, -0.91, 30.95], [-4.67, -3.75, 31.27], [-4.65, -3.71, 28.31], [-5.6, -0.89, 28.23], [-5.58, -0.9, 25.38], [-4.67, -3.72, 25.52], [-4.68, -3.76, 22.71], [-5.71, -0.86, 22.52], [-1.85, -2.8, 30.95], [-8.42, -1.86, 31.27], [-8.4, -1.83, 28.31], [-1.84, -2.77, 28.23], [-1.85, -2.77, 25.37], [-8.42, -1.84, 25.56], [-8.42, -1.87, 22.78], [-1.94, -2.91, 22.52]], "relaxed_positions_A": [[-6.57, -3.76, 7.13], [-4.69, -1.88, 7.64], [-6.56, -3.76, 9.83], [-4.69, -1.88, 10.43], [-6.56, -1.88, 11.99], [-4.69, -3.76, 12.66], [-6.56, -1.88, 14.74], [-4.69, -3.76, 15.41], [-6.56, -3.77, 17.0], [-4.7, -1.88, 17.63], [-6.59, -3.78, 19.82], [-4.6, -1.87, 20.41], [-6.57, -0.0, 7.13], [-4.69, 1.88, 7.64], [-6.56, -0.0, 9.83], [-4.69, 1.88, 10.43], [-6.56, 1.88, 11.99], [-4.69, 0.0, 12.66], [-6.56, 1.88, 14.74], [-4.69, 0.0, 15.41], [-6.56, 0.01, 16.99], [-4.69, 1.89, 17.63], [-6.53, -0.02, 19.81], [-4.68, 1.8, 20.42], [-2.81, -3.76, 7.13], [-0.94, -1.88, 7.64], [-2.81, -3.76, 9.83], [-0.94, -1.88, 10.43], [-2.81, -1.88, 11.99], [-8.44, 0.0, 12.66], [-2.81, -1.88, 14.74], [-8.44, 0.0, 15.41], [-2.82, -3.75, 17.0], [-8.44, 1.88, 17.63], [-2.78, -3.74, 19.82], [-0.94, -1.79, 20.42], [-2.81, -0.0, 7.13], [-4.69, -5.65, 7.64], [-2.81, -0.0, 9.83], [-4.69, -5.64, 10.43], [-6.56, -5.64, 11.99], [-0.94, 0.0, 12.66], [-6.56, -5.64, 14.74], [-0.94, 0.0, 15.41], [-2.81, 0.0, 16.89], [-4.68, -5.64, 17.63], [-2.81, 0.01, 19.52], [-4.77, -5.65, 20.41], [-10.32, -3.76, 7.13], [-8.44, -1.88, 7.64], [-10.31, -3.76, 9.83], [-8.44, -1.88, 10.43], [-2.81, -5.64, 11.99], [-8.44, -3.76, 12.66], [-2.81, -5.64, 14.74], [-8.44, -3.76, 15.41], [-10.32, -3.77, 16.99], [-8.44, -1.88, 17.51], [-10.34, -3.73, 19.81], [-8.44, -1.88, 20.09], [-7.5, -4.71, 31.07], [-2.82, -0.02, 31.4], [-2.8, 0.01, 28.44], [-7.49, -4.69, 28.35], [-7.49, -4.7, 25.52], [-2.8, 0.01, 25.4], [-2.81, 0.01, 22.4], [-7.44, -4.62, 22.64], [-3.75, -6.6, 31.07], [-6.57, 1.86, 31.4], [-6.55, 1.9, 28.44], [-3.74, -6.57, 28.35], [-3.75, -6.58, 25.52], [-6.56, 1.89, 25.58], [-6.56, 1.89, 22.73], [-3.67, -6.63, 22.64], [-5.62, -0.95, 31.07], [-4.69, -3.78, 31.4], [-4.67, -3.75, 28.44], [-5.62, -0.93, 28.35], [-5.61, -0.92, 25.52], [-4.68, -3.75, 25.58], [-4.68, -3.75, 22.74], [-5.69, -0.87, 22.64], [-1.87, -2.83, 31.07], [-8.44, -1.9, 31.4], [-8.42, -1.87, 28.44], [-1.87, -2.81, 28.35], [-1.87, -2.8, 25.53], [-8.43, -1.87, 25.62], [-8.43, -1.87, 22.79], [-1.93, -2.89, 22.64]], "largest_force_eV_per_A": 0.056}, "run_times": ["structure search with the learned potential PET-MAD and D3 (92 atoms): 71 s on 16 vCPUs (Intel Xeon).", "r²SCAN+rVV10 relaxation of a slab in our DFT code, 2 runs (32 to 92 atoms): 128 to 817 s each on 16 vCPUs (AMD EPYC).", "r²SCAN+rVV10 single point of a slab in our DFT code, 2 runs (32 to 92 atoms): 170 to 824 s each on 16 vCPUs (AMD EPYC).", "r²SCAN+rVV10 relaxation of a slab in our DFT code (60 atoms): 30 s on 16 vCPUs (AMD EPYC).", "r²SCAN+rVV10 single point of a slab in our DFT code (60 atoms): 32 s on 16 vCPUs (AMD EPYC)."]}